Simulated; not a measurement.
{"formula": "Ba3YRhO6", "space_group": "R-3c", "property": "spin–orbit splittings at the band edges", "method": {"name": "r²SCAN with spin–orbit coupling", "program": "dft", "known_error": "In our tests on 11 semiconductors with no atom heavier than tellurium, r²SCAN's split-off energies were typically 5% under the measured ones (in Carrier and Wei, arXiv:cond-mat/0403409), while its gaps are usually too narrow, and its spin splittings have had only one test against measurement (Sakano et al., arXiv:1205.3005)."}, "notes": ["The bands, and so the gap, were made self-consistent with spin–orbit coupling, with no atom moved.", "The crystal has an inversion, which with time reversal keeps every level twofold, so no band's spins are split.", "Coordinates of k are in the reciprocal axes of the conventional cell.", "The remaining notes are on the crystal's structure and ground state.", "In our tests on compounds of Rh, Ir, Pd, Pt or Au with oxygen or a halogen, the gap in r²SCAN was typically 30 to 50% narrower than HSE06's, which may itself be too wide."], "caution": "Some of these results are doubtful; see the notes after them.", "values": {"r²SCAN_gap_without_the_coupling_eV": 2.52, "r²SCAN_gap_with_the_coupling_eV": 2.51, "valence_top_at": "Γ", "conduction_bottom_at": "near k = (0.42, 0, 0.17)", "valence_spin_splitting_meV": 0, "valence_spin_splitting_coefficient_α_eV_Å": 0, "conduction_spin_splitting_meV": 0, "conduction_spin_splitting_coefficient_α_eV_Å": 0}, "structure": {"cell": {"a": 10.295, "c": 11.566}, "sites": [["Ba", "18e", 0.3677, 0, 0.25], ["Y", "6a", 0, 0, 0.25], ["Rh", "6b", 0, 0, 0], ["O", "36f", 0.0187, 0.1684, 0.3864]], "relaxed_in": "r²SCAN", "starting_structure": "a guess, made by putting other elements into another crystal's structure, and relaxing or resizing it with learned potentials"}, "ground_state": {"method": "r²SCAN", "program": "dft", "energy_above_hull_meV_per_atom": 0, "magnetic_order": "none"}, "notes_on_the_results": {"notes": ["Without the coupling, the valence edge at Γ has three levels within 188 meV. With it, the second pair of levels there lies 148 meV lower than the first, and the third 230 meV lower. The closest fit to one threefold level has a split-off energy of 100 meV. That doesn't count as a value, since without the coupling another level lies only 96 meV beyond them, and may be among those pairs.", "Without the coupling, the conduction edge isn't a threefold level that lies clear of the other bands, so it gets no split-off energy."]}, "run_times": {"this_property": ["r²SCAN+SOC single point with band energies (22 atoms, 32 k-points, with a search for the band edges over many further k-points): 20 s on 16 vCPUs (AMD EPYC)."]}}